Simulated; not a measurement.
{"material": "amorphous SiO₂/largely crystalline HfO₂ with an oxide layer of 75% Ge and 25% Ta", "family": "dipole layers between amorphous silica and largely crystalline hafnia", "design": {"dopant": "Ta", "codopant": "Ge", "share": 75}, "added_cations_1e14_per_cm2": {"Ge": 5.44, "Ta": 1.81}, "method": "Learned potentials made this structure. NEP89 quenched the two films, and PET-MAD relaxed them, and then, with every mass set to 25 u, melted the middle of the stack at 5000 K, held it at 3200 K for 4.5 ps, cooled it to 1400 K in 9 ps and then to 100 K, and relaxed it. r²SCAN at 500 eV (PAW, Γ point, dipole correction) then relaxed it for up to 12 steps, towards 0.12 eV/Å. Atoms tagged 0 stayed where the potentials put them, and those tagged 2 moved as one body. The undoped stacks' and crystalline oxides' values were calculated beforehand in the DFT code, with the same PAW files. A threshold shift is the vacuum step of a blank, which is the same stack with a layer of HfO₂, less this stack's.", "check_against_measurements": "This method missed its check: for six elements, differences between mean shifts were 0.32 V off, where 0.25 was allowed and predicting no change gives 0.44. That supports a large change's direction, and not its size. The other quantities are unchecked. No measured shift was compared for Ge.", "limits": "There is no silicon channel, gate metal or fixed charge, and the layer was put at the interface by hand. The potentials have no explicit long-range electrostatics. PET-MAD's energies favour large dipoles more than r²SCAN's do, so it probably exaggerates differences between layers. The slab's free faces can set its gap. The melt's height is fixed by an assumed volume for each oxide, which the added thickness mostly repeats.", "note": "This is one small glass. Its step scatters from glass to glass by 0.6 to 1.2 V, depending on the layer, so only the mean of many is a prediction. A state's shares are as the DFT code divides it among the atoms, and another division would give other shares.", "zero_of_the_shifts": "The blank only adds HfO₂ to HfO₂, which should shift nothing, yet its vacuum step lies 0.26 ± 0.05 V from that of the stack with no layer, for an unknown cause. So the zero of these shifts is unsure by about that much, and those from the blank were mostly more negative than the measured ones. This layer's mean shift is negative from the blank and positive from the stack with no layer, so the calculation doesn't show which way it moves a threshold.", "threshold_shift_of_all_cells_V": {"mean": -0.209, "standard_error": 0.072, "cells": 126, "mean_from_the_stack_with_no_layer": 0.06}, "r2SCAN": {"vacuum_step_hafnia_less_silica_eV": -0.637, "slab_gap_eV": 4.13, "highest_filled_state_shares": {"O": 0.95, "Si": 0.01, "Hf": 0.04, "Ge": 0.0, "Ta": 0.0}, "lowest_empty_state_shares": {"O": 0.33, "Si": 0.0, "Hf": 0.07, "Ge": 0.01, "Ta": 0.58}, "threshold_shift_V": -0.137, "largest_force_left_eV_per_angstrom": 0.108, "dopants": {"Ge": {"effective_coordination_number": 3.89, "oxygen_bond_angstrom": 1.743, "share_of_its_oxygens_on_Si": 0.5, "share_of_its_oxygens_on_Hf": 0.32}, "Ta": {"effective_coordination_number": 4.69, "oxygen_bond_angstrom": 1.915, "share_of_its_oxygens_on_Si": 0.11, "share_of_its_oxygens_on_Hf": 0.44}}, "Si_O_Si_bridges": 41, "oxygens_on_one_Si": 14, "O_O_bonds": 0}, "structure_from_the_learned_potentials": {"cell_angstrom": [10.5, 10.5, 29.0], "elements": "O O O O O O Si O O O O Si O Si O O O O O O Si Si O O O Si O O Si Si O O Si O O O Si Si O O O Si O Si O Si O O O O O Si Si Si O O Si Si O Si O Si O Si O O O Si O O O Si O O O Hf O O O Hf Hf Hf O O O Hf Hf O O O O O O O O O O O Hf O O Hf O Hf O Hf O O Hf Hf O O Hf O O Hf Hf Hf O O O O O Hf Hf Hf O O O O O O Hf O O O Hf Hf O O Hf Hf O O O O O O O O O O Ge Ge O Ta Ge Ge O Ta O O O O O Ge O O Ge", "tags": "1000110101101101010001000110101111010011010010111001100011011011001000101211222212112122121222211111122121122121211221122221211112122112111222121111111111111111111111111", "positions_angstrom": [[0.56, 5.555, 12.794], [0.661, 9.747, 8.123], [6.392, 0.08, 5.858], [7.056, 6.276, 7.748], [8.636, 1.569, 11.902], [6.462, 4.848, 9.715], [3.548, 4.322, 8.37], [0.144, 0.506, 13.223], [1.014, 5.761, 5.5], [1.485, 9.393, 10.487], [6.121, 8.141, 15.275], [2.032, 4.522, 5.799], [5.289, 6.774, 11.316], [7.58, 9.329, 9.646], [0.21, 8.219, 6.005], [8.44, 2.09, 9.379], [8.786, 9.761, 6.848], [3.854, 5.437, 9.49], [6.623, 9.384, 8.272], [3.448, 2.837, 9.017], [7.683, 5.137, 8.679], [2.937, 10.164, 10.512], [4.848, 4.446, 7.401], [6.923, 8.059, 5.923], [3.56, 4.6, 5.147], [10.329, 6.077, 9.446], [4.755, 4.32, 11.641], [0.083, 6.417, 7.912], [0.244, 10.085, 9.682], [8.781, 2.547, 7.872], [7.557, 7.939, 10.484], [2.399, 6.602, 18.176], [3.732, 1.019, 13.236], [2.654, 1.296, 14.401], [0.452, 0.403, 5.745], [0.295, 2.981, 12.396], [10.4, 6.648, 6.301], [6.131, 1.59, 6.426], [1.051, 5.25, 10.123], [7.034, 3.602, 12.914], [1.228, 3.154, 5.35], [0.326, 4.132, 13.561], [7.602, 1.926, 6.985], [0.953, 1.858, 6.311], [10.381, 7.18, 10.792], [5.069, 4.354, 5.794], [8.853, 5.572, 9.697], [4.071, 9.067, 10.867], [6.238, 2.335, 10.899], [2.431, 1.623, 6.921], [10.278, 2.245, 7.365], [10.26, 1.495, 12.002], [7.602, 1.534, 10.672], [3.51, 1.493, 8.113], [5.62, 2.829, 5.474], [5.017, 1.381, 7.579], [6.202, 6.59, 15.788], [5.683, 3.133, 12.19], [8.871, 6.285, 5.815], [5.133, 5.386, 10.503], [0.239, 1.028, 10.481], [7.275, 6.494, 6.156], [8.267, 6.108, 12.38], [1.146, 6.19, 11.478], [2.263, 4.556, 7.411], [8.531, 4.134, 7.74], [7.012, 0.049, 10.492], [10.399, 9.663, 6.678], [6.222, 5.468, 5.401], [3.064, 0.186, 8.922], [2.512, 6.914, 11.635], [7.186, 9.444, 6.737], [9.698, 8.537, 17.769], [4.015, 10.127, 23.841], [3.952, 1.285, 20.058], [9.251, 7.883, 19.739], [9.251, 2.48, 21.839], [7.511, 7.686, 23.795], [7.517, 10.129, 23.843], [5.762, 3.728, 23.423], [5.744, 2.568, 19.746], [7.514, 1.069, 22.318], [9.335, 4.268, 14.278], [7.448, 1.357, 20.198], [4.012, 2.434, 23.79], [2.208, 2.616, 15.835], [4.017, 6.314, 22.317], [9.264, 10.45, 22.029], [0.714, 6.568, 20.12], [4.011, 4.877, 23.849], [4.165, 3.001, 15.961], [2.257, 2.474, 21.838], [0.517, 4.874, 23.853], [9.259, 7.728, 21.837], [5.766, 10.451, 22.026], [9.224, 1.041, 18.028], [7.142, 2.722, 15.802], [5.867, 3.968, 17.986], [2.199, 2.678, 19.52], [3.923, 6.606, 20.19], [0.406, 3.772, 19.564], [5.766, 8.979, 23.415], [5.76, 2.477, 21.835], [4.078, 5.426, 18.31], [7.512, 4.878, 23.853], [9.153, 2.46, 19.69], [7.456, 3.825, 20.06], [0.507, 2.432, 23.793], [9.261, 3.728, 23.427], [5.943, 7.978, 19.84], [5.766, 5.198, 22.033], [7.585, 8.974, 19.535], [7.514, 6.317, 22.323], [4.353, 9.111, 19.431], [2.233, 1.392, 17.835], [2.268, 8.976, 23.416], [0.518, 6.311, 22.32], [0.439, 10.24, 18.191], [7.624, 6.504, 16.722], [2.273, 7.723, 21.831], [7.506, 2.435, 23.796], [4.021, 7.684, 23.789], [9.265, 5.201, 22.041], [2.305, 7.935, 19.721], [4.014, 1.065, 22.316], [0.739, 5.402, 18.305], [0.403, 9.106, 19.902], [7.584, 6.534, 20.306], [0.498, 1.277, 20.004], [0.522, 7.682, 23.787], [0.107, 6.038, 16.482], [2.266, 5.196, 22.03], [9.265, 8.98, 23.421], [2.264, 4.04, 17.759], [0.452, 10.071, 16.007], [0.515, 10.123, 23.846], [7.509, 5.231, 18.661], [3.872, 0.047, 18.118], [5.848, 6.437, 18.615], [2.262, 10.448, 22.027], [0.513, 1.064, 22.32], [2.263, 3.727, 23.423], [9.218, 8.102, 15.084], [5.767, 7.726, 21.831], [0.128, 2.422, 16.056], [4.782, 10.323, 13.631], [4.84, 6.032, 16.438], [5.508, 1.442, 17.916], [8.711, 3.527, 17.86], [9.21, 9.559, 9.606], [1.556, 3.961, 14.559], [3.978, 3.825, 19.689], [8.723, 7.652, 11.782], [4.004, 7.736, 11.995], [4.722, 2.286, 13.129], [8.898, 2.114, 16.487], [5.67, 2.75, 16.682], [7.854, 4.942, 13.601], [4.2, 9.783, 16.316], [9.801, 9.88, 14.572], [8.556, 0.573, 15.256], [3.046, 0.742, 11.744], [9.288, 6.155, 18.584], [3.877, 7.875, 13.731], [9.214, 8.976, 12.707], [9.34, 7.22, 16.581], [2.214, 9.343, 18.211], [6.601, 5.604, 14.57], [4.694, 9.05, 14.821]]}, "structure_after_r2SCAN": {"cell_angstrom": [10.5, 10.5, 29.0], "elements": "O O O O O O Si O O O O Si O Si O O O O O O Si Si O O O Si O O Si Si O O Si O O O Si Si O O O Si O Si O Si O O O O O Si Si Si O O Si Si O Si O Si O Si O O O Si O O O Si O O O Hf O O O Hf Hf Hf O O O Hf Hf O O O O O O O O O O O Hf O O Hf O Hf O Hf O O Hf Hf O O Hf O O Hf Hf Hf O O O O O Hf Hf Hf O O O O O O Hf O O O Hf Hf O O Hf Hf O O O O O O O O O O Ge Ge O Ta Ge Ge O Ta O O O O O Ge O O Ge", "tags": "1000110101101101010001000110101111010011010010111001100011011011001000101211222212112122121222211111122121122121211221122221211112122112111222121111111111111111111111111", "positions_angstrom": [[0.598, 5.461, 12.76], [0.661, 9.747, 8.123], [6.392, 0.08, 5.858], [7.056, 6.276, 7.748], [8.629, 1.503, 11.869], [6.47, 4.798, 9.698], [3.548, 4.322, 8.37], [0.143, 0.388, 13.125], [1.014, 5.761, 5.5], [1.486, 9.326, 10.466], [6.123, 7.965, 15.098], [2.032, 4.522, 5.799], [5.329, 6.69, 11.328], [7.588, 9.265, 9.631], [0.21, 8.219, 6.005], [8.445, 2.039, 9.361], [8.786, 9.761, 6.848], [3.867, 5.448, 9.47], [6.623, 9.384, 8.272], [3.448, 2.837, 9.017], [7.683, 5.137, 8.679], [2.946, 10.079, 10.456], [4.848, 4.446, 7.401], [6.923, 8.059, 5.923], [3.56, 4.6, 5.147], [10.353, 5.997, 9.42], [4.719, 4.22, 11.568], [0.083, 6.417, 7.912], [0.239, 10.024, 9.678], [8.781, 2.547, 7.872], [7.555, 7.831, 10.384], [2.336, 6.302, 17.9], [3.792, 0.88, 13.154], [2.681, 1.068, 14.293], [0.452, 0.403, 5.745], [0.301, 2.9, 12.32], [10.4, 6.648, 6.301], [6.131, 1.59, 6.426], [1.044, 5.118, 10.078], [7.054, 3.492, 12.731], [1.228, 3.154, 5.35], [0.332, 4.028, 13.503], [7.602, 1.926, 6.985], [0.953, 1.858, 6.311], [10.427, 7.09, 10.748], [5.069, 4.354, 5.794], [8.865, 5.546, 9.682], [4.068, 8.948, 10.74], [6.196, 2.231, 10.793], [2.431, 1.623, 6.921], [10.278, 2.245, 7.365], [10.25, 1.42, 11.952], [7.597, 1.467, 10.64], [3.51, 1.493, 8.113], [5.62, 2.829, 5.474], [5.017, 1.381, 7.579], [6.159, 6.402, 15.577], [5.66, 3.032, 12.091], [8.871, 6.285, 5.815], [5.142, 5.327, 10.486], [0.236, 0.975, 10.434], [7.275, 6.494, 6.156], [8.314, 5.963, 12.24], [1.17, 6.067, 11.429], [2.263, 4.556, 7.411], [8.531, 4.134, 7.74], [7.042, -0.04, 10.516], [10.399, 9.663, 6.678], [6.222, 5.468, 5.401], [3.064, 0.186, 8.922], [2.533, 6.797, 11.527], [7.186, 9.444, 6.737], [9.641, 8.233, 17.52], [3.959, 9.779, 23.574], [3.908, 0.961, 19.81], [9.18, 7.562, 19.485], [9.196, 2.132, 21.573], [7.456, 7.339, 23.529], [7.462, 9.781, 23.577], [5.707, 3.38, 23.157], [5.714, 2.266, 19.49], [7.458, 0.721, 22.052], [9.318, 4.151, 14.162], [7.394, 1.034, 19.921], [3.957, 2.086, 23.524], [2.149, 2.377, 15.706], [3.962, 5.966, 22.051], [9.209, 10.102, 21.763], [0.667, 6.225, 19.861], [3.956, 4.529, 23.582], [4.106, 2.819, 15.797], [2.202, 2.126, 21.571], [0.462, 4.526, 23.586], [9.204, 7.38, 21.571], [5.711, 10.103, 21.759], [9.201, 0.756, 17.787], [7.093, 2.442, 15.525], [5.843, 3.677, 17.724], [2.136, 2.379, 19.299], [3.856, 6.256, 19.917], [0.343, 3.447, 19.306], [5.711, 8.631, 23.149], [5.704, 2.129, 21.568], [4.02, 5.13, 18.031], [7.457, 4.531, 23.586], [9.096, 2.14, 19.439], [7.403, 3.515, 19.818], [0.452, 2.084, 23.527], [9.206, 3.381, 23.161], [5.891, 7.651, 19.585], [5.71, 4.85, 21.767], [7.521, 8.651, 19.27], [7.459, 5.969, 22.056], [4.289, 8.777, 19.215], [2.174, 1.112, 17.617], [2.212, 8.628, 23.149], [0.462, 5.963, 22.054], [0.386, 9.934, 17.991], [7.584, 6.272, 16.492], [2.218, 7.375, 21.564], [7.451, 2.088, 23.529], [3.966, 7.337, 23.522], [9.21, 4.854, 21.774], [2.255, 7.608, 19.466], [3.958, 0.717, 22.049], [0.673, 5.104, 18.054], [0.341, 8.762, 19.667], [7.526, 6.218, 20.047], [0.447, 0.943, 19.764], [0.467, 7.334, 23.521], [0.04, 5.746, 16.236], [2.21, 4.848, 21.764], [9.21, 8.632, 23.154], [2.181, 3.735, 17.523], [0.445, 9.811, 15.828], [0.46, 9.775, 23.58], [7.462, 4.92, 18.409], [3.81, -0.233, 17.963], [5.793, 6.107, 18.376], [2.207, 10.1, 21.76], [0.458, 0.716, 22.054], [2.208, 3.38, 23.157], [9.236, 7.828, 14.804], [5.711, 7.378, 21.564], [0.032, 2.16, 15.746], [4.876, 10.2, 13.515], [4.791, 5.839, 16.198], [5.464, 1.154, 17.658], [8.643, 3.219, 17.62], [9.217, 9.472, 9.58], [1.561, 3.805, 14.487], [3.93, 3.496, 19.397], [8.73, 7.514, 11.665], [3.997, 7.65, 11.897], [4.747, 2.174, 13.067], [8.831, 1.816, 16.248], [5.628, 2.462, 16.43], [7.859, 4.813, 13.455], [4.16, 9.552, 16.158], [9.803, 9.654, 14.39], [8.472, 0.228, 15.09], [3.1, 0.641, 11.675], [9.238, 5.832, 18.349], [3.788, 7.807, 13.616], [9.214, 8.88, 12.518], [9.301, 6.956, 16.307], [2.168, 9.064, 18.012], [6.534, 5.459, 14.321], [4.711, 8.902, 14.672]]}, "run_times": ["melt and quench of 2 cells with the learned potential PET-MAD, 64 runs (169 atoms): 2,138 to 6,758 s each on 4 vCPUs (AMD EPYC, Intel Xeon).", "r²SCAN relaxation, 127 runs (169 atoms): 109 to 902 s each on 16 vCPUs (AMD EPYC, Intel Xeon).", "HSE06 single point, 4 runs (169 atoms): 449 to 876 s each on 16 vCPUs (AMD EPYC, Intel Xeon)."]}